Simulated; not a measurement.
{"formula": "BeV2O6", "space_group": "C2/c", "property": "relaxed structure and formation energy", "method": {"name": "r²SCAN", "program": "dft", "known_error": "On oxides and halides in our tests, it missed measured formation enthalpies by 0.07 eV per atom and volumes by 1% on average. Its competing phases and elements may have used any of our builds. Put on one zero, their energies agreed within 0.13 meV per atom in nine of ten, but about one magnetic run in fifty ended in another state."}, "notes": ["DFT took every step of the relaxation. No distortion of lower symmetry was looked for, except any that an order of spins or orbitals brings, so the crystal may be unstable against one.", "The hull is built from a list of measured and predicted phases of these elements, in the same method. Most of those were relaxed by a learned potential and then loosely by DFT, which in a few left the potential's cell as it was.", "In our tests the cohesive energies of 22 transition metals missed by 0.4 eV per atom on average, and a compound carries its elements' errors in proportion.", "A label such as O1 counts that element's sites, in the structure's order.", "The formation energy is relative to hcp Be, bcc V and O₂ molecules.", "In our tests on thirteen oxides of pentavalent V, the gap in r²SCAN was from 13% narrower than the measured one to 30% wider, and more often wider."], "values": {"formation_energy_eV_per_atom": -2.583, "energy_above_hull_meV_per_atom": 6, "cohesive_energy_eV_per_atom": 5.94, "band_gap_eV": 2.93, "gap_is_direct": true, "least_direct_gap_eV": 2.93, "density_g_per_cm3": 2.54, "volume_Å3_per_atom": 15.04, "magnetic_order": "none", "dimensions_of_bonding": 3, "is_polar": false, "nearest_neighbours_Å": {"Be–O": 1.62, "V–O": 1.65}, "neighbours": {"Be": "4 O at 1.62 Å [BeO₄ tetrahedron]", "V": "4 O (2 at 1.65, 1 at 1.76 and 1 at 1.78 Å) [VO₄ tetrahedron]", "O1": "1 Be at 1.62 Å and 1 V at 1.65 Å", "O2": "1 Be at 1.62 Å and 1 V at 1.65 Å", "O3": "2 V at 1.76 and 1.78 Å (139° apart)"}, "shortest_distances_of_other_pairs_Å": {"Be–V": 3.12, "V–V": 3.32}, "lowest_mixture_of_other_formulas": [{"formula": "V2O5", "space_group": "P4/n", "share_of_atoms": 0.778, "formation_energy_eV_per_atom": -2.478, "structure_is_from": "our own calculations"}, {"formula": "BeO", "space_group": "P6_3mc", "share_of_atoms": 0.222, "formation_energy_eV_per_atom": -2.978, "structure_is_from": "the Materials Project"}], "energy_above_that_mixture_meV_per_atom": 6}, "structure": {"cell": {"a": 10.426, "b": 11.14, "c": 5.434, "beta": 120.9}, "sites": [["Be", "4e", 0, 0.2312, 0.25], ["V", "8f", 0.2376, 0.4142, 0.7234], ["O", "8f", 0.096, 0.1451, 0.1639], ["O", "8f", 0.1075, 0.3162, 0.5202], ["O", "8f", 0.2168, 0.4575, 1.0164]], "relaxed_in": "r²SCAN", "before_relaxation": {"source": "a calculated one from the Alexandria database", "space_group": "C2/c", "cell": {"a": 10.753, "b": 11.522, "c": 5.685, "beta": 121.45}, "sites": [["Be", "4e", 0, 0.2381, 0.25], ["V", "8f", 0.2405, 0.4136, 0.7043], ["O", "8f", 0.0992, 0.1546, 0.1808], ["O", "8f", 0.1024, 0.321, 0.5141], ["O", "8f", 0.2274, 0.4679, 0.99]]}}, "notes_on_the_results": {"notes": ["Through its 4 O, Be shares corners with 4 V. Through its 4 O, V shares corners with 2 Be and 2 V (V–O–V 139°).", "The V₂O₅ in the mixture lies 12 meV per atom below a measured form, which is in space group Pmmn (COD 2020756).", "Another structure of this formula, one built by analogy in space group P1, lies 134 meV per atom above the crystal.", "No moments survive from a start with parallel spins.", "The band gap is direct, at the zone-boundary point k = (0, 1, 0). Here k is in the reciprocal axes of the conventional cell."]}, "run_times": {"relaxation_and_ground_state": ["The learned potential PET-OMat, first guess at the structure, which DFT may not use (18 atoms): 11 s on 4 vCPUs (AMD EPYC).", "r²SCAN single point, 2 runs (18 atoms, 36 k-points, spin-polarised): 10 to 15 s each on 4 vCPUs (AMD EPYC).", "r²SCAN single point, 2 runs (18 atoms, 168 k-points): 7 to 9 s each on 16 vCPUs (AMD EPYC).", "r²SCAN relaxation, 4 runs (18 atoms): from 5 s (45 k-points, 2 steps) to 12 s (36 k-points, 12 steps) on 16 vCPUs (AMD EPYC), summing to 31 s.", "r²SCAN single point with band energies, 2 runs (18 atoms, 45 k-points): 7 s (bands at 33 k-points) and 9 s (bands at 108 k-points) on 16 vCPUs (AMD EPYC).", "r²SCAN single point with band energies (18 atoms, 45 k-points, bands at 27 k-points): 8 s on 4 vCPUs (AMD EPYC).", "Together these used 20 vCPU-minutes."]}}